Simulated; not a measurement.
{"material": "amorphous SiO₂/largely crystalline HfO₂ with an oxide layer of 75% Ga and 25% C", "family": "dipole layers between amorphous silica and largely crystalline hafnia", "design": {"dopant": "C", "codopant": "Ga", "share": 75}, "added_cations_1e14_per_cm2": {"C": 1.81, "Ga": 5.44}, "method": "Learned potentials made this structure. NEP89 quenched the two films, and PET-MAD relaxed them, and then, with every mass set to 25 u, melted the middle of the stack at 5000 K, held it at 3200 K for 4.5 ps, cooled it to 1400 K in 9 ps and then to 100 K, and relaxed it. r²SCAN at 500 eV (PAW, Γ point, dipole correction) then relaxed it for up to 12 steps, towards 0.12 eV/Å. Atoms tagged 0 stayed where the potentials put them, and those tagged 2 moved as one body. The undoped stacks' and crystalline oxides' values were calculated beforehand in the DFT code, with the same PAW files. A threshold shift is the vacuum step of a blank, which is the same stack with a layer of HfO₂, less this stack's. In trials with C alone, no chain of bonds joined the silica to the hafnia in 12 of 16 cells. The shift of such a cell is that of two separate faces with the oxide between them, and not of a bonded gate stack. About half of the carbon was free CO₂.", "check_against_measurements": "This method missed its check: for six elements, differences between mean shifts were 0.32 V off, where 0.25 was allowed and predicting no change gives 0.44. That supports a large change's direction, and not its size. The other quantities are unchecked. No measured shift was compared for C. No measured shift was compared for Ga.", "limits": "There is no silicon channel, gate metal or fixed charge, and the layer was put at the interface by hand. The potentials have no explicit long-range electrostatics. PET-MAD's energies favour large dipoles more than r²SCAN's do, so it probably exaggerates differences between layers. The slab's free faces can set its gap. The melt's height is fixed by an assumed volume for each oxide, which the added thickness mostly repeats.", "note": "This is one small glass. Its step scatters from glass to glass by 0.6 to 1.2 V, depending on the layer, so only the mean of many is a prediction. A state's shares are as the DFT code divides it among the atoms, and another division would give other shares.", "zero_of_the_shifts": "The blank only adds HfO₂ to HfO₂, which should shift nothing, yet its vacuum step lies 0.26 ± 0.05 V from that of the stack with no layer, for an unknown cause. So the zero of these shifts is unsure by about that much, and those from the blank were mostly more negative than the measured ones.", "threshold_shift_of_all_cells_V": {"mean": 0.051, "standard_error": 0.082, "cells": 126, "mean_from_the_stack_with_no_layer": 0.314}, "r2SCAN": {"vacuum_step_hafnia_less_silica_eV": -1.551, "slab_gap_eV": 3.833, "highest_filled_state_shares": {"O": 0.96, "Si": 0.0, "Hf": 0.04, "C": 0.0, "Ga": 0.0}, "lowest_empty_state_shares": {"O": 0.51, "Si": 0.0, "Hf": 0.2, "C": 0.02, "Ga": 0.27}, "threshold_shift_V": -0.274, "largest_force_left_eV_per_angstrom": 0.156, "dopants": {"C": {"effective_coordination_number": 2.49, "oxygen_bond_angstrom": 1.221, "share_of_its_oxygens_on_Si": 0.0, "share_of_its_oxygens_on_Hf": 0.4}, "Ga": {"effective_coordination_number": 3.89, "oxygen_bond_angstrom": 1.856, "share_of_its_oxygens_on_Si": 0.27, "share_of_its_oxygens_on_Hf": 0.77}}, "Si_O_Si_bridges": 43, "oxygens_on_one_Si": 10, "O_O_bonds": 0}, "structure_from_the_learned_potentials": {"cell_angstrom": [10.5, 10.5, 29.0], "elements": "O Si O O O O O O Si Si O O O Si O O O Si O O Si O O O Si Si O Si Si Si Si O O O O O O Si Si O Si O Si O O O O O Si Si O O O Si O O O Si O O Si O Si O O Si Si O O O O O Hf O O O Hf O O O O O O O O O Hf O Hf O O O O O O O Hf O O O O O Hf O Hf O O O Hf O Hf Hf Hf O O O Hf O Hf Hf O O O Hf Hf O Hf O Hf O O Hf O O O Hf O Hf Hf Hf O Hf O O C O O Ga C Ga O O Ga Ga O O O Ga O O O O Ga O O", "tags": "110000110001111101010001101100011000100010010101110001001001010101101000212111222211222212122122111221111212222212121111211221222122111112122111111111111111111111111", "positions_angstrom": [[9.611, 3.91, 12.371], [0.845, 1.08, 9.448], [7.84, 9.416, 5.778], [8.157, 5.403, 7.568], [1.144, 0.239, 6.025], [3.814, 4.537, 5.765], [6.446, 8.762, 10.34], [6.822, 0.853, 9.782], [5.002, 1.686, 6.3], [2.759, 5.348, 6.728], [5.724, 2.92, 5.555], [4.882, 1.368, 13.467], [4.385, 10.389, 9.99], [3.178, 0.192, 11.03], [7.471, 5.315, 11.681], [5.701, 7.193, 12.273], [7.448, 3.324, 9.076], [9.098, 5.147, 11.499], [1.737, 1.59, 8.147], [3.012, 1.732, 11.615], [8.158, 5.497, 5.94], [0.932, 2.723, 5.827], [3.029, 6.828, 6.146], [9.34, 4.953, 9.91], [9.658, 8.06, 11.845], [9.995, 9.21, 8.83], [9.85, 8.607, 10.322], [1.61, 2.519, 12.019], [6.322, 9.556, 6.344], [4.019, 7.942, 6.762], [8.679, 4.283, 8.618], [5.336, 5.723, 10.096], [9.979, 6.458, 11.896], [1.177, 5.092, 6.627], [6.14, 9.698, 7.962], [0.122, 8.522, 5.782], [2.71, 0.512, 14.7], [4.744, 5.787, 8.624], [5.435, 4.437, 6.009], [9.903, 0.354, 8.88], [5.926, 5.734, 11.602], [5.652, 0.36, 5.684], [0.051, 3.935, 6.405], [5.007, 4.682, 12.484], [9.838, 3.474, 7.799], [5.296, 2.823, 10.454], [8.956, 8.503, 7.818], [1.773, 10.454, 10.249], [1.393, 1.411, 14.993], [6.226, 2.277, 9.249], [4.578, 7.365, 8.199], [5.369, 8.294, 5.93], [9.338, 4.465, 5.451], [6.608, 8.518, 11.931], [8.583, 6.984, 5.54], [2.973, 9.179, 6.672], [0.686, 2.228, 10.654], [1.333, 9.26, 6.629], [5.412, 1.902, 7.846], [2.134, 4.016, 12.413], [9.041, 8.372, 6.196], [6.297, 9.837, 12.742], [1.845, 1.586, 6.527], [8.11, 8.108, 12.263], [5.596, 4.886, 7.571], [3.942, 0.053, 13.811], [5.92, 10.035, 9.512], [3.397, 1.702, 6.118], [1.692, 2.469, 16.174], [3.217, 5.222, 8.311], [0.969, 8.95, 8.185], [6.674, 5.241, 5.31], [6.412, 7.732, 23.263], [6.333, 2.598, 18.477], [10.368, 5.993, 23.637], [3.972, 5.774, 20.014], [8.047, 9.432, 17.191], [1.621, 4.576, 18.732], [2.31, 9.49, 23.684], [5.115, 9.481, 23.633], [2.629, 4.234, 21.86], [10.409, 4.245, 21.673], [6.635, 5.553, 19.245], [4.715, 6.522, 15.479], [2.311, 5.984, 23.678], [7.885, 0.735, 21.872], [6.411, 0.732, 23.26], [7.557, 9.486, 23.69], [5.268, 4.053, 19.562], [10.416, 0.736, 21.676], [6.993, 2.566, 13.18], [10.361, 2.497, 23.627], [2.635, 0.734, 21.869], [8.743, 0.848, 13.321], [5.166, 7.726, 21.675], [7.887, 7.739, 21.879], [3.256, 5.108, 13.591], [9.106, 7.779, 17.894], [0.934, 2.169, 19.001], [5.158, 4.231, 21.667], [2.305, 2.488, 23.679], [9.146, 2.506, 20.06], [7.978, 2.78, 16.919], [1.5, 7.369, 18.923], [5.111, 8.275, 16.32], [10.417, 7.75, 21.684], [3.758, 1.14, 17.589], [7.881, 4.24, 21.867], [3.749, 5.983, 22.15], [7.552, 2.486, 23.678], [8.999, 5.989, 22.163], [1.161, 4.238, 23.257], [6.837, 0.685, 14.119], [5.164, 0.728, 21.672], [3.63, 8.088, 17.661], [5.114, 5.977, 23.629], [2.926, 6.048, 18.413], [1.995, 6.591, 14.34], [10.345, 4.071, 19.519], [10.216, 7.883, 19.58], [5.11, 2.484, 23.626], [9.109, 9.517, 20.044], [8.944, 2.907, 15.277], [1.167, 7.739, 23.267], [1.162, 0.738, 23.261], [9.102, 4.268, 17.918], [3.75, 9.485, 22.155], [7.557, 5.982, 23.688], [8.995, 2.49, 22.153], [9.449, 5.993, 19.89], [10.367, 9.497, 23.648], [3.745, 2.485, 22.149], [3.745, 2.773, 19.881], [6.544, 1.565, 15.998], [8.737, 0.821, 17.813], [2.618, 2.674, 18.005], [4.151, 4.401, 17.706], [6.407, 4.233, 23.255], [10.04, 0.773, 19.414], [9.003, 9.489, 22.167], [2.636, 7.737, 21.872], [7.862, 5.973, 17.894], [1.49, 8.127, 15.87], [6.138, 9.864, 17.573], [2.271, 6.754, 10.905], [10.462, 8.886, 12.966], [6.895, 4.626, 16.56], [9.742, 10.041, 14.16], [1.844, 6.908, 15.572], [8.871, 2.719, 13.474], [4.022, 3.956, 14.896], [4.872, 9.668, 14.858], [5.417, 2.766, 12.261], [1.894, 8.768, 17.615], [0.726, 9.758, 18.561], [0.256, 0.343, 15.414], [6.874, 7.545, 16.894], [5.116, 4.811, 16.09], [0.965, 1.975, 13.445], [2.968, 6.68, 11.84], [8.138, 9.691, 15.248], [3.441, 9.843, 12.414], [5.539, 1.143, 17.581], [1.619, 6.85, 9.972], [2.036, 6.035, 16.465]]}, "structure_after_r2SCAN": {"cell_angstrom": [10.5, 10.5, 29.0], "elements": "O Si O O O O O O Si Si O O O Si O O O Si O O Si O O O Si Si O Si Si Si Si O O O O O O Si Si O Si O Si O O O O O Si Si O O O Si O O O Si O O Si O Si O O Si Si O O O O O Hf O O O Hf O O O O O O O O O Hf O Hf O O O O O O O Hf O O O O O Hf O Hf O O O Hf O Hf Hf Hf O O O Hf O Hf Hf O O O Hf Hf O Hf O Hf O O Hf O O O Hf O Hf Hf Hf O Hf O O C O O Ga C Ga O O Ga Ga O O O Ga O O O O Ga O O", "tags": "110000110001111101010001101100011000100010010101110001001001010101101000212111222211222212122122111221111212222212121111211221222122111112122111111111111111111111111", "positions_angstrom": [[9.535, 3.912, 12.386], [0.784, 1.118, 9.387], [7.84, 9.416, 5.778], [8.157, 5.403, 7.568], [1.144, 0.239, 6.025], [3.814, 4.537, 5.765], [6.29, 8.776, 10.324], [6.746, 0.88, 9.822], [5.002, 1.686, 6.3], [2.759, 5.348, 6.728], [5.724, 2.92, 5.555], [4.744, 1.246, 13.298], [4.292, 10.457, 9.848], [3.09, 0.233, 10.889], [7.422, 5.299, 11.719], [5.621, 7.153, 12.267], [7.448, 3.324, 9.076], [9.032, 5.146, 11.501], [1.737, 1.59, 8.147], [2.945, 1.797, 11.476], [8.158, 5.497, 5.94], [0.932, 2.723, 5.827], [3.029, 6.828, 6.146], [9.298, 4.955, 9.922], [9.59, 8.034, 11.797], [9.995, 9.21, 8.83], [9.838, 8.568, 10.288], [1.511, 2.595, 11.831], [6.322, 9.556, 6.344], [4.019, 7.942, 6.762], [8.679, 4.283, 8.618], [5.416, 5.739, 10.046], [9.911, 6.442, 11.907], [1.177, 5.092, 6.627], [6.14, 9.698, 7.962], [0.122, 8.522, 5.782], [2.526, 0.534, 14.447], [4.744, 5.787, 8.624], [5.435, 4.437, 6.009], [9.903, 0.354, 8.88], [5.885, 5.71, 11.578], [5.652, 0.36, 5.684], [0.051, 3.935, 6.405], [4.879, 4.681, 12.362], [9.838, 3.474, 7.799], [5.16, 2.897, 10.309], [8.956, 8.503, 7.818], [1.658, 10.493, 10.203], [1.198, 1.401, 14.69], [6.194, 2.306, 9.235], [4.578, 7.365, 8.199], [5.369, 8.294, 5.93], [9.338, 4.465, 5.451], [6.506, 8.484, 11.894], [8.583, 6.984, 5.54], [2.973, 9.179, 6.672], [0.589, 2.316, 10.495], [1.333, 9.26, 6.629], [5.412, 1.902, 7.846], [1.969, 4.109, 12.149], [9.041, 8.372, 6.196], [6.147, 9.746, 12.757], [1.845, 1.586, 6.527], [8.028, 8.099, 12.154], [5.596, 4.886, 7.571], [3.749, -0.035, 13.617], [5.85, 10.07, 9.489], [3.397, 1.702, 6.118], [1.428, 2.507, 15.826], [3.217, 5.222, 8.311], [0.969, 8.95, 8.185], [6.674, 5.241, 5.31], [5.882, 7.499, 22.711], [5.834, 2.299, 18.13], [9.839, 5.761, 23.084], [3.478, 5.548, 19.453], [7.649, 9.163, 16.861], [1.164, 4.357, 18.201], [1.781, 9.257, 23.132], [4.586, 9.248, 23.081], [2.099, 4.001, 21.308], [9.88, 4.012, 21.121], [6.224, 5.312, 18.736], [4.301, 6.193, 15.075], [1.781, 5.751, 23.125], [7.355, 0.502, 21.32], [5.881, 0.5, 22.708], [7.027, 9.253, 23.137], [4.824, 3.88, 19.073], [9.886, 0.504, 21.124], [6.798, 2.518, 12.806], [9.831, 2.264, 23.075], [2.105, 0.502, 21.316], [8.612, 0.72, 12.883], [4.636, 7.494, 21.122], [7.358, 7.506, 21.326], [3.106, 5.186, 13.359], [8.776, 7.499, 17.343], [0.487, 1.957, 18.593], [4.628, 3.998, 21.115], [1.775, 2.256, 23.126], [8.647, 2.288, 19.506], [7.493, 2.454, 16.673], [1.098, 7.136, 18.415], [4.742, 7.99, 15.943], [9.888, 7.518, 21.132], [3.224, 0.737, 17.32], [7.352, 4.008, 21.314], [3.219, 5.751, 21.598], [7.022, 2.253, 23.126], [8.47, 5.756, 21.61], [0.631, 4.005, 22.704], [6.739, 0.75, 13.906], [4.634, 0.495, 21.12], [3.262, 7.824, 17.26], [4.584, 5.744, 23.076], [2.468, 5.791, 17.81], [1.839, 6.819, 13.832], [9.905, 3.834, 18.996], [9.812, 7.64, 19.046], [4.58, 2.252, 23.073], [8.605, 9.249, 19.453], [8.309, 2.306, 14.932], [0.637, 7.506, 22.714], [0.632, 0.505, 22.709], [8.723, 4.012, 17.372], [3.221, 9.252, 21.603], [7.027, 5.75, 23.135], [8.465, 2.257, 21.601], [8.965, 5.758, 19.332], [9.837, 9.264, 23.095], [3.216, 2.252, 21.596], [3.302, 2.554, 19.437], [6.003, 1.328, 15.75], [8.279, 0.58, 17.425], [2.212, 2.41, 17.668], [3.725, 4.114, 17.232], [5.877, 4.001, 22.703], [9.607, 0.537, 18.965], [8.474, 9.257, 21.615], [2.106, 7.504, 21.319], [7.504, 5.717, 17.409], [1.15, 8.136, 15.486], [5.709, 9.546, 17.216], [2.02, 6.536, 10.498], [10.389, 8.855, 12.904], [6.506, 4.331, 16.143], [9.542, 10.036, 13.957], [1.518, 6.966, 15.053], [8.671, 2.561, 13.122], [3.67, 3.69, 14.42], [4.421, 9.375, 14.617], [5.107, 2.722, 12.109], [1.584, 8.636, 17.244], [0.356, 9.544, 18.207], [0.057, 0.378, 15.174], [6.538, 7.282, 16.406], [4.759, 4.443, 15.655], [0.806, 1.984, 13.178], [2.867, 6.59, 11.309], [7.94, 9.651, 14.995], [3.289, 9.806, 12.201], [5.018, 0.795, 17.271], [1.217, 6.515, 9.683], [1.594, 5.955, 15.834]]}, "run_times": ["melt and quench of 2 cells with the learned potential PET-MAD, 64 runs (165 atoms): 2,053 to 5,381 s each on 4 vCPUs (AMD EPYC, Intel Xeon).", "r²SCAN relaxation, 126 runs (165 atoms): 139 to 1,157 s each on 16 vCPUs (AMD EPYC, Intel Xeon).", "HSE06 single point, 4 runs (165 atoms): 400 to 751 s each on 16 vCPUs (AMD EPYC, Intel Xeon)."]}